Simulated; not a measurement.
{"material": "amorphous SiO₂/largely crystalline HfO₂ with an oxide layer of 50% Na and 50% Tc, at 10.9×10¹⁴ cations/cm²", "family": "thinner and thicker dipole layers between amorphous silica and largely crystalline hafnia", "design": {"dopant": "Na", "codopant": "Tc", "share": 50, "cations": 12}, "added_cations_1e14_per_cm2": {"Na": 5.44, "Tc": 5.44}, "method": "Learned potentials made this structure. NEP89 quenched the two films, and PET-MAD relaxed them, and then, with every mass set to 25 u, melted the middle of the stack at 5000 K, held it at 3200 K for 4.5 ps, cooled it to 1400 K in 9 ps and then to 100 K, and relaxed it. r²SCAN at 500 eV (PAW, Γ point, dipole correction) then relaxed it for up to 12 steps, towards 0.12 eV/Å. Atoms tagged 0 stayed where the potentials put them, and those tagged 2 moved as one body. The undoped stacks' and crystalline oxides' values were calculated beforehand in the DFT code, with the same PAW files. A threshold shift is the vacuum step of a blank, which is the same stack with a layer of HfO₂, less this stack's. In trials with Tc alone, at eight cations a cell, no chain of bonds joined the silica to the hafnia in 8 of 11 cells. The shift of such a cell is that of two separate faces with the oxide between them, and not of a bonded gate stack. The blank's layer has as many cations as this one. What HSE06 adds to the blank is taken from a blank with eight. No cell was tested for whether bonds still join the silica to the hafnia.", "check_against_measurements": "At this dose the method failed its check. With La, Al and Y, mean shifts from the blank were 0.37 V off, where predicting no shift gives 0.29, though the three came out in the measured order. From the stack with no layer, which wasn't the check's zero, they were 0.20 V off. The measured values were interpolated or scaled from other doses, and the other elements and quantities are unchecked at this one. No measured shift was compared for Na. No measured shift was compared for Tc.", "limits": "There is no silicon channel, gate metal or fixed charge, and the layer was put at the interface by hand. The potentials have no explicit long-range electrostatics. PET-MAD's energies favour large dipoles more than r²SCAN's do, so it probably exaggerates differences between layers. The slab's free faces can set its gap. The melt's height is fixed by an assumed volume for each oxide, which the added thickness mostly repeats.", "note": "This is one small glass. Its step scatters from glass to glass by 0.6 to 1.2 V, depending on the layer, so only the mean of many is a prediction. A state's shares are as the DFT code divides it among the atoms, and another division would give other shares.", "zero_of_the_shifts": "The blank only adds HfO₂ to HfO₂, which should shift nothing, yet its vacuum step lies 0.41 ± 0.05 V from that of the stack with no layer, for an unknown cause. So the zero of these shifts is unsure by about that much, and those from the blank were mostly more negative than the measured ones.", "r2SCAN": {"vacuum_step_hafnia_less_silica_eV": -1.814, "slab_gap_eV": 0.456, "highest_filled_state_shares": {"O": 0.93, "Si": 0.05, "Hf": 0.0, "Na": 0.01, "Tc": 0.0}, "lowest_empty_state_shares": {"O": 0.46, "Si": 0.0, "Hf": 0.02, "Na": 0.01, "Tc": 0.51}, "threshold_shift_V": 1.721, "largest_force_left_eV_per_angstrom": 1.817, "dopants": {"Na": {"effective_coordination_number": 4.52, "oxygen_bond_angstrom": 2.388, "share_of_its_oxygens_on_Si": 0.24, "share_of_its_oxygens_on_Hf": 0.32}, "Tc": {"effective_coordination_number": 4.17, "oxygen_bond_angstrom": 1.747, "share_of_its_oxygens_on_Si": 0.0, "share_of_its_oxygens_on_Hf": 0.44}}, "Si_O_Si_bridges": 47, "oxygens_on_one_Si": 2, "O_O_bonds": 0}, "HSE06_on_that_structure": {"vacuum_step_hafnia_less_silica_eV": -1.878, "slab_gap_eV": 1.449}, "structure_from_the_learned_potentials": {"cell_angstrom": [10.5, 10.5, 32.0], "elements": "O O O O Si O O Si O O O Si O O Si O O Si O O O O O O O O O O Si O Si O Si O O Si O Si O O O O Si O Si O O Si O O Si Si Si O O Si O O O O O Si Si O Si Si O Si Si Si O O O O O O O O O O O Hf Hf O Hf Hf O O O O O O O O O O O O O Hf O Hf O Hf O O O Hf O O O O Hf O O O O O Hf O Hf O Hf Hf Hf Hf Hf Hf Hf Hf O O O Hf Hf O O Hf O O O Hf O Hf Na Tc Na O O Na Na O O O Tc O O O O Tc Tc O O O O O O O Na Na O O O O O O O Tc O Tc", "tags": "101111010100111100110011010010011000100010010101010101110000000101001001112111112221212111222121222222121211122211112212112111112122122222221112111111111111111111111111111111111111", "positions_angstrom": [[1.2, 1.872, 9.924], [8.316, 8.392, 5.398], [4.178, 3.949, 11.65], [0.78, 0.141, 11.953], [1.176, 1.687, 11.541], [4.206, 1.538, 10.087], [6.318, 6.711, 5.22], [4.121, 2.321, 11.546], [1.421, 1.264, 5.474], [6.499, 0.436, 10.428], [6.534, 1.057, 5.899], [5.37, 5.598, 5.912], [0.82, 5.185, 14.567], [4.426, 5.05, 9.415], [8.934, 7.577, 10.786], [10.46, 2.612, 12.08], [9.181, 1.003, 5.54], [1.27, 0.757, 8.771], [7.416, 0.215, 13.121], [7.898, 2.267, 11.572], [0.269, 9.429, 5.675], [5.67, 9.144, 5.707], [8.042, 7.111, 12.047], [3.235, 7.397, 9.094], [2.613, 5.385, 7.515], [6.44, 5.197, 11.194], [7.86, 4.992, 8.076], [8.038, 2.604, 7.257], [4.85, 5.253, 10.954], [3.978, 0.631, 5.675], [2.709, 4.539, 6.13], [9.282, 6.284, 9.885], [3.646, 8.006, 10.553], [3.137, 3.019, 6.428], [5.168, 0.045, 7.972], [8.206, 8.943, 8.299], [1.163, 9.816, 9.519], [0.126, 0.5, 6.057], [1.202, 4.577, 5.538], [2.591, 0.856, 7.844], [2.635, 1.988, 12.147], [9.595, 8.329, 7.72], [6.825, 8.054, 5.981], [4.338, 6.764, 11.37], [2.78, 1.459, 6.343], [4.513, 9.331, 10.244], [8.992, 4.563, 5.736], [7.436, 5.616, 12.426], [10.44, 6.802, 5.746], [5.375, 1.757, 12.407], [10.389, 5.257, 6.219], [1.008, 9.284, 11.048], [3.793, 6.082, 8.355], [10.285, 8.288, 11.328], [9.388, 3.674, 9.893], [6.827, 1.071, 11.934], [3.939, 5.173, 5.243], [8.042, 10.459, 7.733], [7.034, 8.044, 7.61], [0.086, 0.824, 7.67], [4.993, 6.322, 7.312], [9.786, 8.22, 6.105], [7.77, 4.099, 6.726], [8.186, 8.716, 9.885], [9.235, 4.966, 8.945], [5.103, 0.219, 9.62], [6.305, 4.276, 6.068], [5.329, 0.082, 6.349], [9.103, 3.305, 11.448], [7.97, 1.132, 6.621], [10.423, 5.112, 7.853], [2.36, 8.484, 11.412], [10.411, 9.57, 16.908], [7.865, 1.821, 21.799], [5.789, 7.041, 26.726], [7.572, 7.714, 19.827], [4.768, 3.736, 23.007], [9.965, 6.966, 23.152], [7.471, 4.87, 21.565], [9.804, 8.685, 21.283], [8.551, 1.789, 24.964], [1.831, 8.786, 26.352], [4.418, 0.037, 25.253], [7.574, 2.694, 19.441], [9.665, 3.539, 25.253], [5.909, 5.452, 22.664], [5.83, 5.284, 24.77], [5.191, 7.999, 15.36], [4.55, 5.693, 21.135], [4.816, 3.123, 20.106], [8.231, 7.035, 26.778], [2.979, 0.037, 26.777], [3.302, 5.288, 24.965], [7.098, 9.688, 21.486], [0.538, 7.039, 26.724], [8.972, 10.132, 19.227], [5.789, 3.537, 26.728], [0.581, 8.785, 24.767], [2.979, 3.537, 26.78], [1.831, 5.287, 26.352], [8.23, 0.036, 26.776], [7.083, 8.786, 26.354], [2.238, 8.716, 21.166], [1.831, 1.785, 26.352], [9.958, 5.389, 21.05], [0.579, 5.288, 24.766], [2.754, 7.398, 16.543], [5.82, 8.713, 22.707], [4.648, 7.071, 23.192], [3.302, 1.788, 24.964], [8.553, 8.786, 24.963], [8.551, 5.288, 24.962], [0.728, 5.211, 22.621], [7.989, 8.441, 17.08], [2.798, 6.977, 19.388], [5.003, 8.04, 18.198], [8.23, 3.538, 26.78], [5.829, 1.779, 24.77], [0.961, 1.82, 22.649], [0.579, 1.778, 24.768], [3.492, 3.687, 21.416], [9.855, 0.042, 23.1], [7.082, 1.785, 26.354], [0.763, 8.715, 22.656], [6.173, 9.154, 19.527], [8.824, 3.411, 21.044], [8.643, 6.947, 21.32], [3.387, 10.406, 21.301], [4.416, 3.538, 25.256], [5.802, 1.852, 18.925], [2.979, 7.036, 26.778], [5.83, 8.785, 24.77], [9.891, 3.532, 23.003], [9.668, 0.038, 25.251], [7.082, 5.287, 26.354], [3.302, 8.787, 24.963], [0.539, 3.539, 26.722], [4.417, 7.039, 25.253], [5.789, 0.038, 26.726], [0.538, 0.037, 26.724], [1.957, 3.572, 22.931], [8.903, 0.203, 21.326], [4.584, 10.343, 23.016], [9.668, 7.038, 25.251], [5.871, 1.709, 22.517], [7.927, 4.048, 17.922], [6.506, 9.819, 14.99], [1.98, 6.913, 22.588], [10.147, 7.493, 18.631], [9.056, 5.571, 14.675], [9.539, 0.91, 13.731], [4.048, 1.915, 17.694], [1.854, 10.486, 22.794], [7.182, 7.158, 22.708], [1.398, 3.802, 15.396], [5.106, 0.431, 20.298], [1.285, 4.118, 17.073], [9.371, 4.052, 19.017], [6.424, 0.05, 18.181], [9.348, 8.878, 18.017], [3.146, 6.964, 21.0], [8.787, 4.252, 16.453], [2.673, 1.81, 21.272], [4.671, 8.421, 20.957], [6.88, 5.492, 13.882], [3.417, 10.081, 16.328], [2.131, 5.151, 20.943], [0.412, 2.477, 14.926], [5.44, 4.159, 15.052], [0.76, 5.404, 18.925], [3.037, 3.512, 14.989], [6.571, 3.015, 17.264], [4.795, 5.623, 16.692], [2.763, 10.284, 19.083], [7.153, 5.487, 18.289], [8.783, 4.634, 12.303], [10.299, 1.768, 20.988], [4.426, 7.281, 16.701], [1.407, 1.284, 17.156], [2.888, 0.615, 17.561]]}, "structure_after_r2SCAN": {"cell_angstrom": [10.5, 10.5, 32.0], "elements": "O O O O Si O O Si O O O Si O O Si O O Si O O O O O O O O O O Si O Si O Si O O Si O Si O O O O Si O Si O O Si O O Si Si Si O O Si O O O O O Si Si O Si Si O Si Si Si O O O O O O O O O O O Hf Hf O Hf Hf O O O O O O O O O O O O O Hf O Hf O Hf O O O Hf O O O O Hf O O O O O Hf O Hf O Hf Hf Hf Hf Hf Hf Hf Hf O O O Hf Hf O O Hf O O O Hf O Hf Na Tc Na O O Na Na O O O Tc O O O O Tc Tc O O O O O O O Na Na O O O O O O O Tc O Tc", "tags": "101111010100111100110011010010011000100010010101010101110000000101001001112111112221212111222121222222121211122211112212112111112122122222221112111111111111111111111111111111111111", "positions_angstrom": [[1.174, 1.862, 9.928], [8.316, 8.392, 5.398], [4.364, 3.933, 11.671], [0.857, 0.136, 11.959], [1.193, 1.689, 11.55], [4.228, 1.539, 10.07], [6.318, 6.711, 5.22], [4.184, 2.307, 11.532], [1.421, 1.264, 5.474], [6.561, 0.51, 10.316], [6.534, 1.057, 5.899], [5.37, 5.598, 5.912], [0.567, 4.718, 14.311], [4.39, 5.028, 9.414], [8.986, 7.607, 10.755], [10.473, 2.621, 12.072], [9.181, 1.003, 5.54], [1.27, 0.757, 8.771], [7.466, -0.035, 12.898], [7.897, 2.283, 11.691], [0.269, 9.429, 5.675], [5.67, 9.144, 5.707], [8.057, 7.183, 12.025], [3.282, 7.418, 9.092], [2.613, 5.385, 7.515], [6.542, 5.24, 11.05], [7.86, 4.992, 8.076], [8.038, 2.604, 7.257], [4.929, 5.257, 10.912], [3.978, 0.631, 5.675], [2.709, 4.539, 6.13], [9.287, 6.282, 9.893], [3.709, 8.016, 10.548], [3.137, 3.019, 6.428], [5.168, 0.045, 7.972], [8.206, 8.943, 8.299], [1.198, 9.81, 9.514], [0.126, 0.5, 6.057], [1.202, 4.577, 5.538], [2.591, 0.856, 7.844], [2.668, 2.058, 12.085], [9.595, 8.329, 7.72], [6.825, 8.054, 5.981], [4.433, 6.772, 11.343], [2.78, 1.459, 6.343], [4.593, 9.341, 10.272], [8.992, 4.563, 5.736], [7.504, 5.64, 12.316], [10.44, 6.802, 5.746], [5.407, 1.663, 12.397], [10.389, 5.257, 6.219], [1.07, 9.29, 11.049], [3.793, 6.082, 8.355], [10.34, 8.29, 11.297], [9.346, 3.659, 9.883], [6.866, 1.001, 11.877], [3.939, 5.173, 5.243], [8.042, 10.459, 7.733], [7.034, 8.044, 7.61], [0.086, 0.824, 7.67], [4.993, 6.322, 7.312], [9.786, 8.22, 6.105], [7.77, 4.099, 6.726], [8.2, 8.732, 9.884], [9.235, 4.966, 8.945], [5.133, 0.235, 9.599], [6.305, 4.276, 6.068], [5.329, 0.082, 6.349], [9.116, 3.289, 11.445], [7.97, 1.132, 6.621], [10.423, 5.112, 7.853], [2.418, 8.476, 11.403], [10.15, 8.898, 15.985], [7.434, 1.144, 20.868], [5.334, 6.367, 25.882], [7.094, 7.034, 18.977], [4.325, 3.083, 22.158], [9.526, 6.279, 22.3], [7.058, 4.208, 20.74], [9.385, 7.985, 20.434], [8.097, 1.116, 24.12], [1.377, 8.113, 25.509], [3.963, -0.636, 24.409], [7.101, 2.166, 18.566], [9.21, 2.866, 24.409], [5.507, 4.781, 21.838], [5.375, 4.61, 23.926], [4.656, 7.744, 14.454], [4.143, 5.078, 20.268], [4.434, 2.479, 19.339], [7.776, 6.362, 25.935], [2.524, -0.637, 25.933], [2.848, 4.614, 24.121], [6.671, 9.044, 20.654], [0.083, 6.365, 25.881], [8.818, 9.46, 18.371], [5.334, 2.863, 25.884], [0.126, 8.112, 23.924], [2.524, 2.863, 25.936], [1.376, 4.613, 25.508], [7.775, -0.637, 25.933], [6.629, 8.112, 25.51], [1.869, 7.989, 20.456], [1.377, 1.111, 25.509], [9.525, 4.721, 20.152], [0.125, 4.614, 23.922], [2.398, 6.698, 15.689], [5.385, 8.058, 21.862], [4.175, 6.395, 22.324], [2.847, 1.115, 24.12], [8.099, 8.113, 24.12], [8.096, 4.614, 24.119], [0.228, 4.515, 21.792], [7.651, 7.906, 16.204], [2.372, 6.403, 18.647], [4.42, 7.851, 17.304], [7.775, 2.865, 25.936], [5.375, 1.105, 23.927], [0.52, 1.162, 21.819], [0.124, 1.104, 23.925], [3.059, 3.005, 20.59], [9.393, -0.663, 22.242], [6.627, 1.112, 25.511], [0.283, 8.064, 21.844], [5.756, 8.556, 18.693], [8.403, 2.73, 20.133], [8.174, 6.276, 20.451], [2.948, 9.757, 20.471], [3.962, 2.865, 24.413], [5.318, 1.246, 18.034], [2.524, 6.363, 25.934], [5.375, 8.111, 23.926], [9.434, 2.871, 22.153], [9.213, -0.636, 24.407], [6.627, 4.613, 25.511], [2.847, 8.113, 24.119], [0.084, 2.865, 25.878], [3.962, 6.365, 24.41], [5.334, -0.636, 25.882], [0.083, -0.636, 25.881], [1.504, 2.928, 22.091], [8.49, -0.474, 20.434], [4.149, 9.68, 22.172], [9.213, 6.364, 24.407], [5.466, 1.041, 21.671], [7.802, 3.049, 16.908], [6.869, 8.355, 13.664], [1.563, 6.191, 21.8], [9.731, 6.797, 17.708], [8.854, 5.053, 14.767], [9.417, 0.905, 13.946], [3.486, 1.092, 16.961], [1.383, 9.824, 21.943], [6.733, 6.493, 21.869], [1.661, 3.526, 14.991], [4.592, -0.234, 19.401], [1.629, 3.658, 16.704], [9.167, 3.101, 18.112], [6.336, -0.457, 17.598], [9.062, 8.254, 17.096], [2.715, 6.271, 20.272], [8.679, 2.613, 15.496], [2.237, 1.163, 20.465], [4.252, 7.727, 20.141], [6.864, 5.589, 13.745], [2.203, 9.549, 15.644], [1.721, 4.532, 20.123], [1.112, 1.936, 14.558], [5.568, 3.817, 14.463], [0.341, 4.806, 18.186], [3.284, 3.73, 14.42], [6.159, 2.38, 16.401], [4.778, 5.427, 15.945], [2.108, 9.574, 18.444], [7.471, 4.694, 16.791], [8.835, 4.657, 12.275], [9.879, 1.102, 20.161], [4.053, 6.933, 15.817], [0.614, 0.907, 16.995], [2.053, 0.034, 16.985]]}, "run_times": ["melt and quench of 2 cells with the learned potential PET-MAD, 64 runs (180 atoms): 3,535 to 6,091 s each on 4 vCPUs (AMD EPYC).", "r²SCAN relaxation, 128 runs (180 atoms): 208 to 1,401 s each on 16 vCPUs (AMD EPYC, Intel Xeon).", "HSE06 single point (180 atoms): 2,008 s on 16 vCPUs (AMD EPYC)."]}